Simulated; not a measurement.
{"formula": "Li4Ga3Si3O12Cl", "space_group": "P-43n", "property": "effective masses", "method": {"name": "r²SCAN without spin–orbit coupling or phonons, as the bare bands' conductivity masses, averaged over each edge's carriers at 300 K", "program": "The DFT code and BoltzTraP2 26.3.1", "known_error": "We have no test on bands as narrow as its holes', whose masses depend strongly on the functional, and whose real carriers often hop as small polarons, while in our tests the electrons' masses of 12 semiconductors were 8% off HSE06's."}, "notes": ["The distance to the next band is the least at one k-point, among the states within 0.1 eV of the edge.", "The remaining notes are on the crystal's structure and ground state.", "The gap in r²SCAN is typically 20 to 30% too narrow, by our tests."], "structure": {"cell": {"a": 8.495}, "sites": [["Li", "8e", 0.171, 0.171, 0.171], ["Ga", "6c", 0.25, 0.5, 0], ["Si", "6d", 0.25, 0, 0.5], ["O", "24i", 0.0998, 0.3739, 0.6453], ["Cl", "2a", 0, 0, 0]], "relaxed_in": "r²SCAN", "starting_structure": "a calculated one from the Materials Project"}, "values": {"electron_mass_mₑ": 0.52, "electron_density_of_states_mass_mₑ": 0.51, "effective_density_of_conduction_states_at_300_K_per_cm3": 9.2e+18, "conduction_bottom_at": "Γ", "distance_to_the_next_conduction_band_eV": 1.68, "hole_mass_mₑ": 23, "hole_density_of_states_mass_mₑ": 27, "effective_density_of_valence_states_at_300_K_per_cm3": 3.6e+21, "valence_top_at": "Γ", "distance_to_the_next_valence_band_eV": 0.0}, "ground_state": {"method": "r²SCAN", "program": "dft", "energy_above_hull_meV_per_atom": 5, "magnetic_order": "none"}, "notes_on_the_results": {"notes": ["Three bands meet at the valence top."]}, "run_times": {"this_property": ["r²SCAN single point with band energies, 5 runs (46 atoms, 3×3×3 k-mesh): from 17 s (bands at 10 k-points) to 2.6 min (bands at 320 k-points) on 16 vCPUs (AMD EPYC), summing to 6.6 min.", "BoltzTraP2, band interpolation and Boltzmann transport (46 atoms, 18 bands, 69 irreducible k-points): 5 s on 4 vCPUs (AMD EPYC).", "Together these used 1.8 vCPU-hours."]}}